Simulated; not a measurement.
{"formula": "Y8Ge5As", "space_group": "I-4", "property": "Bader charges", "method": {"name": "r²SCAN, with Bader's analysis of the density", "program": "our DFT code", "known_error": "In our tests on over 100 crystals, our DFT code's and VASP's mean charges of an element differed by 0.01 e in the median, and by about 0.3 e at most, in perchlorates, where our DFT code's match a calculation with all the electrons."}, "notes": ["A Bader charge is not an oxidation state: in a salt it's usually smaller, and in an alloy it also counts how the atoms share the space.", "Our own script averages the atoms' charges, and gives any maximum of the density on a bond between two like atoms of a non-metal or metalloid to those atoms.", "Electrons between the atoms, as in an electride, count as an atom's unless the density has a maximum there."], "caution": "The crystal's structure or ground state is in some doubt; see the notes after the results.", "structure": {"cell": {"a": 8.82, "c": 8.83}, "sites": [["Y", "8g", 0.0657, 0.1842, 0.3094], ["Y", "8g", 0.0664, 0.3146, 0.9388], ["Ge", "2a", 0, 0, 0], ["Ge", "8g", 0.1257, 0.2498, 0.6241], ["As", "2c", 0, 0.5, 0.25]], "relaxed_in": "r²SCAN", "starting_structure": "a calculated one from the Alexandria database"}, "values": {"mean_charges_e": {"Y": 1.6, "Ge": -2.17, "As": -1.97}, "mean_basin_volumes_Å3": {"Y": 17.1, "Ge": 34.7, "As": 33.7}}, "ground_state": {"method": "r²SCAN", "program": "our DFT code", "energy_above_hull_meV_per_atom": 27, "magnetic_order": "ferromagnetic", "kind_of_order_is_decided_in_this_method": false}, "notes_on_the_results": {"notes": ["The remaining notes are on the crystal's structure and ground state.", "The magnetic order is undecided, since no order with opposed spins was tried. DFT often gives a metal weak moments that the real one lacks, so this one's may not be real."]}, "run_times": {"this_property": ["Our DFT code, r²SCAN single point with Bader charges (14 atoms, 256 k-points, spin-polarised): 78 s on 16 vCPUs (AMD EPYC)."]}}